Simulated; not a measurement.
{"material": "amorphous Ge₅Te₈₀Se₁₅", "nominal_atomic_percent": {"Ge": 5.0, "Se": 15.0, "Te": 80.0}, "how_its_cells_were_made": "A learned potential (a NEP) cooled 6 melts of about 100 atoms (starting temperature 1200 K) at 0.7 K/ps, under 0.3 GPa, and another, PET-MAD, annealed them. VASP, in r²SCAN+rVV10 without spin, then relaxed each glass's atoms and volume at 0 K. The melts were cooled under a load, which was chosen to bring six trial glasses near their measured densities. So fast a quench leaves more disorder than a real glass has, and the composition may really crystallise or unmix.", "cell": "Number 3 of 6. One cell's values scatter about the glass's.", "atoms_in_the_cell": {"Ge": 5, "Se": 15, "Te": 80}, "structure": {"method": "A learned potential's quench, last relaxed in r²SCAN+rVV10 by our DFT code.", "cubic_cell_side_angstrom": 15.263, "positions_angstrom": {"Ge": [[6.48, 2.39, 0.07], [7.93, 4.83, 2.55], [5.14, 3.92, 6.68], [6.38, 6.45, 5.39], [9.59, 2.31, 2.13]], "Se": [[6.15, 2.64, 12.97], [7.33, 4.87, 6.94], [6.27, 4.66, 0.86], [8.62, 1.32, 0.18], [7.88, 2.76, 3.76], [10.05, 13.59, 12.22], [13.11, 15.26, 7.88], [7.81, 7.0, 3.54], [13.35, 10.88, 1.62], [10.75, 11.32, 8.86], [4.81, 0.97, 0.9], [12.58, 10.8, 12.19], [10.14, 4.6, 1.64], [4.61, 5.04, 4.63], [8.13, 14.9, 4.33]], "Te": [[13.11, 0.91, 12.56], [2.68, 12.83, 3.66], [13.65, 8.56, 12.64], [0.94, 1.09, 10.2], [3.55, 3.01, 12.87], [1.26, 9.55, 13.2], [4.13, 9.4, 13.15], [10.31, 6.58, 7.03], [1.87, 14.0, 7.75], [6.38, 11.7, 8.49], [11.04, 11.4, 0.37], [14.89, 6.67, 7.05], [7.0, 10.72, 1.38], [0.77, 9.19, 1.78], [3.36, 14.76, 13.14], [13.27, 2.84, 8.91], [12.93, 4.91, 12.63], [5.27, 12.9, 4.61], [7.25, 5.77, 10.07], [7.05, 10.11, 10.73], [3.96, 12.52, 9.86], [0.43, 3.01, 12.23], [14.1, 13.21, 2.51], [7.38, 14.38, 11.75], [4.67, 15.14, 10.7], [3.63, 4.77, 8.6], [13.48, 5.67, 9.72], [9.98, 15.22, 5.97], [7.7, 1.97, 9.0], [3.52, 5.84, 13.02], [10.4, 4.03, 5.96], [5.04, 1.33, 6.84], [14.99, 14.02, 0.04], [10.26, 8.13, 14.6], [4.08, 9.15, 10.32], [9.47, 12.83, 2.2], [2.11, 0.82, 3.94], [2.66, 5.9, 0.42], [10.29, 10.1, 11.15], [9.23, 2.33, 11.38], [0.21, 11.74, 7.92], [0.1, 7.27, 3.74], [11.54, 0.64, 2.57], [5.0, 8.69, 0.86], [4.88, 1.03, 4.07], [1.25, 8.69, 10.53], [13.06, 3.44, 6.23], [5.8, 8.55, 6.78], [11.5, 2.84, 13.87], [12.32, 13.93, 14.19], [12.84, 6.43, 3.1], [11.55, 12.69, 5.8], [8.48, 14.64, 8.37], [5.88, 13.49, 0.91], [7.38, 8.5, 13.57], [11.15, 8.61, 4.03], [0.96, 14.14, 11.83], [6.17, 10.21, 4.33], [15.23, 0.14, 6.2], [13.1, 7.83, 0.06], [15.26, 2.29, 0.63], [13.33, 9.01, 7.66], [6.97, 5.85, 12.81], [13.82, 2.19, 3.0], [3.3, 9.18, 3.05], [0.95, 5.79, 11.15], [1.8, 10.21, 6.06], [1.53, 3.58, 4.54], [10.19, 5.67, 13.16], [8.88, 9.99, 7.62], [13.26, 10.01, 5.09], [6.51, 12.04, 12.8], [10.94, 0.15, 10.71], [2.26, 7.81, 7.32], [0.06, 5.06, 0.16], [1.42, 3.52, 7.31], [10.18, 6.01, 9.72], [3.26, 12.79, 0.81], [13.44, 13.47, 9.71], [9.29, 11.35, 4.95]]}}, "density": {"method": "The volume that VASP's r²SCAN+rVV10 gave after the learned potential's quench.", "known_error": "It was about 4% under the measured density in 32 chalcogenide glasses and films.", "g_per_cm3": 5.49}, "thermal_conductivity": {"method": "Calculated by the harmonic theory of Allen and Feldman, in r²SCAN+rVV10 without spin, by our plane-wave PAW DFT code. That relaxed the cell's atoms again at its volume, to 0.003 eV/Å, and found its force constants by perturbation theory, at 300 eV and Γ. They were interpolated to 4×4×4 wavevectors. The long-ranged forces of the Born charges are left out in this cell, where the filled and empty levels at that k-point, which may be a defect's, lie within 0.5 eV, and the levels there are smeared by 0.05 eV. A mode's diffusivity sums its couplings to the others by the heat flux, and we gave that sum's delta function a Gaussian's standard deviation of 0.27 meV, which is four spacings of the lower half of the modes. The modes have Bose–Einstein statistics, and the structure is frozen at every temperature. Anharmonicity, the long free paths of sound waves, any electrons' heat and a film's interfaces are left out.", "known_error": "It usually reads low, and it failed its check on changes. For about 35 chalcogenide glasses and films at room temperature, it gave a median of about 0.75 of the measured value, and 0.6 to 1.15 for eight in ten. Most bulk selenides read about 0.7, as did Ge₂Sb₂Te₅, the best-measured film, while one laboratory's films and two Te-rich glasses mostly read high. It followed the changes among bulk Ge–Ga–Se glasses, but among like tellurides it did worse than assuming none. Other temperatures are unchecked, and many such glasses soften or crystallise below 600 K.", "cautions": ["Some of these results are doubtful; see the notes after them."], "at_300_k_w_per_m_k": 0.138, "along_x_y_and_z_at_300_k_w_per_m_k": [0.154, 0.137, 0.123], "by_temperature_w_per_m_k": {"100 K": 0.132, "150 K": 0.135, "200 K": 0.137, "250 K": 0.138, "300 K": 0.138, "400 K": 0.138, "500 K": 0.139, "600 K": 0.139}, "notes_on_the_results": {"cautions": ["In this cell, some interpolated modes away from Γ are imaginary, and are left out."]}}, "run_times": ["r²SCAN+rVV10 relaxation, perturbation theory and Allen–Feldman sums in our DFT code (100 atoms): 4,072 s on 16 vCPUs (AMD EPYC)."]}